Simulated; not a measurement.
{"formula": "Na3Tl3SrI8", "space_group": "R-3m", "property": "Bader charges", "method": {"name": "r²SCAN+rVV10, with Bader's analysis of the density", "program": "our DFT code", "known_error": "In our tests on over 100 crystals, our DFT code's and VASP's mean charges of an element differed by 0.01 e in the median, and by about 0.3 e at most, in perchlorates, where our DFT code's match a calculation with all the electrons."}, "notes": ["A Bader charge is not an oxidation state: in a salt it's usually smaller, and in an alloy it also counts how the atoms share the space.", "Our own script averages the atoms' charges, and gives any maximum of the density on a bond between two like atoms of a non-metal or metalloid to those atoms.", "The values leave out spin–orbit coupling.", "The remaining notes are on the crystal's structure and ground state.", "Without spin–orbit coupling, the gap in r²SCAN+rVV10 of a halide of Tl or Pb is typically about 10% too narrow.", "With spin–orbit coupling a gap in r²SCAN+rVV10 is usually too narrow, so it needn't be nearer the real one than the gap without."], "structure": {"cell": {"a": 9.256, "c": 24.074}, "sites": [["Na", "9d", 0.5, 0, 0.5], ["Tl", "9e", 0.5, 0, 0], ["Sr", "3b", 0, 0, 0.5], ["I", "6c", 0, 0, 0.2407], ["I", "18h", 0.1634, 0.8366, 0.0907]], "relaxed_in": "r²SCAN+rVV10", "starting_structure": "a calculated one from the Alexandria database"}, "values": {"mean_charges_e": {"Na": 0.87, "Tl": 0.6, "Sr": 1.54, "I": -0.74}, "mean_basin_volumes_Å3": {"Na": 10.3, "Tl": 33.6, "Sr": 20.4, "I": 54.1}}, "ground_state": {"method": "r²SCAN+rVV10", "program": "our DFT code", "energy_above_hull_meV_per_atom": 23, "magnetic_order": "none"}, "run_times": {"this_property": ["Our DFT code, r²SCAN+rVV10 single point with Bader charges (15 atoms, 4×4×4 k-mesh): 36 s on 4 vCPUs (Intel Xeon)."]}}